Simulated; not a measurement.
{"series": "Ions by the loss of Cl from TaF₄₋ₙClₙ, in the gas", "what_changes": "the number of F ligands that Cl replaces, n", "about": "These values are gathered from the members' own records, and the series may have further members that aren't given here. A pair of members is compared in the methods that have both. The methods disagree on it if two put it in opposite orders, each by more than any stated margin, and it's otherwise too close to tell if one is within that margin. Signs are counted likewise. A percentage is null where the mean size is within the margin. Agreement between methods doesn't show that they're right.", "quantities": [{"quantity": "the threshold at 0 K of dissociative attachment, with the electron on what is lost, in eV", "methods_and_checks": ["A threshold is the least energy that an electron has to bring for the parts at rest, with no barrier or resonance calculated, and a negative one means that the step gives out energy. Single points in PySCF, in a triple-zeta basis with diffuse functions (quadruple zeta for CCSD(T)), on ωB97X-D3(BJ) structures, with a shared spin–orbit shift and, unless the value is vertical, zero-point energy. A member may never have been made. Each ion has the lowest form that any start reached. Other isomers weren't searched for, and may lie lower. Thresholds of attachment aren't checked against measurements."], "members": [{"member": "e⁻ + TaF3Cl → TaF3 + Cl⁻", "ωB97M-V": 0.49, "PBE0-D3(BJ)": 0.72, "r²SCAN-D4": 0.86, "B2GP-PLYP-D3(BJ)": 0.62, "CCSD(T)": 0.49}, {"member": "e⁻ + TaF2Cl2 → TaF2Cl + Cl⁻", "ωB97M-V": 0.59, "PBE0-D3(BJ)": 0.8, "r²SCAN-D4": 0.85, "B2GP-PLYP-D3(BJ)": 0.72, "CCSD(T)": 0.57}, {"member": "e⁻ + TaFCl3 → TaFCl2 + Cl⁻", "note": "The triplet of TaFCl2 lies too close to its singlet to be sure of its spin. In ωB97M-V, TaFCl2 is a mixture of spins (⟨S²⟩ is 0.29, against 0.00 for a pure singlet), and no energy is corrected for that.", "ωB97M-V": 0.61, "PBE0-D3(BJ)": 0.81, "r²SCAN-D4": 0.82, "B2GP-PLYP-D3(BJ)": 0.8, "CCSD(T)": 0.65}, {"member": "e⁻ + TaCl4 → TaCl3 + Cl⁻", "note": "The methods disagree on the spin of TaCl3: the triplet is lower in PBE0-D3(BJ), by up to 0.03 eV. The relaxed TaCl3 is taken as the singlet in every method. In ωB97M-V, TaCl3 is a mixture of spins (⟨S²⟩ is 0.43, against 0.00 for a pure singlet), and no energy is corrected for that.", "ωB97M-V": 0.68, "PBE0-D3(BJ)": 0.89, "r²SCAN-D4": 0.87, "B2GP-PLYP-D3(BJ)": 0.88, "CCSD(T)": 0.74}], "agreement": {"margin": 0.05, "all methods": {"on_each_member's_sign": {"agree": 4, "disagree": 0}, "on_each_pair's_order": {"agree": 0, "disagree": 0, "too_close_to_tell": 6}}, "PBE0-D3(BJ) against ωB97M-V": {"on_each_member's_sign": {"agree": 4, "disagree": 0}, "on_each_pair's_order": {"agree": 5, "disagree": 0, "too_close_to_tell": 1}, "mean_difference": 0.213, "mean_absolute_difference_as_percent_of_the_mean_size": 35.9, "mean_absolute_difference_in_changes_between_members_as_percent_of_their_mean_size": 15.3}, "r²SCAN-D4 against ωB97M-V": {"on_each_member's_sign": {"agree": 4, "disagree": 0}, "on_each_pair's_order": {"agree": 0, "disagree": 0, "too_close_to_tell": 6}, "mean_difference": 0.257, "mean_absolute_difference_as_percent_of_the_mean_size": 43.5, "mean_absolute_difference_in_changes_between_members_as_percent_of_their_mean_size": 100.0}, "B2GP-PLYP-D3(BJ) against ωB97M-V": {"on_each_member's_sign": {"agree": 4, "disagree": 0}, "on_each_pair's_order": {"agree": 5, "disagree": 0, "too_close_to_tell": 1}, "mean_difference": 0.163, "mean_absolute_difference_as_percent_of_the_mean_size": 27.4, "mean_absolute_difference_in_changes_between_members_as_percent_of_their_mean_size": 45.8}, "CCSD(T) against ωB97M-V": {"on_each_member's_sign": {"agree": 4, "disagree": 0}, "on_each_pair's_order": {"agree": 5, "disagree": 0, "too_close_to_tell": 1}, "mean_difference": 0.02, "mean_absolute_difference_as_percent_of_the_mean_size": 5.1, "mean_absolute_difference_in_changes_between_members_as_percent_of_their_mean_size": 47.5}}}, {"quantity": "the threshold at 0 K of dissociative ionisation, in eV", "methods_and_checks": ["A threshold is the least energy that an electron has to bring for the parts at rest, with no barrier or resonance calculated, and a negative one means that the step gives out energy. Single points in PySCF, in a triple-zeta basis with diffuse functions (quadruple zeta for CCSD(T)), on ωB97X-D3(BJ) structures, with a shared spin–orbit shift and, unless the value is vertical, zero-point energy. A member may never have been made. Each ion has the lowest form that any start reached. Other isomers weren't searched for, and may lie lower. The check that follows covers only the members that are marked as within it. On 16 measured thresholds of dissociative ionisation (of halomethanes, three hydrides and three carbonyls), ωB97M-V is off by a mean of 0.25 eV (2.1%), which passes the limit of 3% that was set beforehand, as do its trends."], "members": [{"member": "e⁻ + TaF3Cl → TaF3⁺ + Cl + 2 e⁻", "ωB97M-V": 12.36, "PBE0-D3(BJ)": 12.34, "r²SCAN-D4": 12.41, "B2GP-PLYP-D3(BJ)": 12.32, "CCSD(T)": 12.28}, {"member": "e⁻ + TaFCl3 → TaFCl2⁺ + Cl + 2 e⁻", "ωB97M-V": 12.07, "PBE0-D3(BJ)": 12.03, "r²SCAN-D4": 12.05, "B2GP-PLYP-D3(BJ)": 12.0, "CCSD(T)": 11.96}, {"member": "e⁻ + TaCl4 → TaCl3⁺ + Cl + 2 e⁻", "ωB97M-V": 11.96, "PBE0-D3(BJ)": 11.92, "r²SCAN-D4": 11.92, "B2GP-PLYP-D3(BJ)": 11.89, "CCSD(T)": 11.85}], "agreement": {"margin": 0.05, "all methods": {"on_each_member's_sign": {"agree": 3, "disagree": 0}, "on_each_pair's_order": {"agree": 3, "disagree": 0}}, "PBE0-D3(BJ) against ωB97M-V": {"on_each_member's_sign": {"agree": 3, "disagree": 0}, "on_each_pair's_order": {"agree": 3, "disagree": 0}, "mean_difference": -0.0333, "mean_absolute_difference_as_percent_of_the_mean_size": 0.3, "mean_absolute_difference_in_changes_between_members_as_percent_of_their_mean_size": 5.0}, "r²SCAN-D4 against ωB97M-V": {"on_each_member's_sign": {"agree": 3, "disagree": 0}, "on_each_pair's_order": {"agree": 3, "disagree": 0}, "mean_difference": -0.00333, "mean_absolute_difference_as_percent_of_the_mean_size": 0.3, "mean_absolute_difference_in_changes_between_members_as_percent_of_their_mean_size": 22.5}, "B2GP-PLYP-D3(BJ) against ωB97M-V": {"on_each_member's_sign": {"agree": 3, "disagree": 0}, "on_each_pair's_order": {"agree": 3, "disagree": 0}, "mean_difference": -0.06, "mean_absolute_difference_as_percent_of_the_mean_size": 0.5, "mean_absolute_difference_in_changes_between_members_as_percent_of_their_mean_size": 7.5}, "CCSD(T) against ωB97M-V": {"on_each_member's_sign": {"agree": 3, "disagree": 0}, "on_each_pair's_order": {"agree": 3, "disagree": 0}, "mean_difference": -0.1, "mean_absolute_difference_as_percent_of_the_mean_size": 0.8, "mean_absolute_difference_in_changes_between_members_as_percent_of_their_mean_size": 7.5}}}, {"quantity": "the threshold at 0 K of dissociative attachment, with the electron on what remains, in eV", "methods_and_checks": ["A threshold is the least energy that an electron has to bring for the parts at rest, with no barrier or resonance calculated, and a negative one means that the step gives out energy. Single points in PySCF, in a triple-zeta basis with diffuse functions (quadruple zeta for CCSD(T)), on ωB97X-D3(BJ) structures, with a shared spin–orbit shift and, unless the value is vertical, zero-point energy. A member may never have been made. Each ion has the lowest form that any start reached. Other isomers weren't searched for, and may lie lower. Thresholds of attachment aren't checked against measurements."], "members": [{"member": "e⁻ + TaF3Cl → TaF3⁻ + Cl", "ωB97M-V": 3.38, "PBE0-D3(BJ)": 3.5, "r²SCAN-D4": 3.67, "B2GP-PLYP-D3(BJ)": 3.4, "CCSD(T)": 3.25}, {"member": "e⁻ + TaFCl3 → TaFCl2⁻ + Cl", "ωB97M-V": 3.06, "PBE0-D3(BJ)": 3.2, "r²SCAN-D4": 3.33, "B2GP-PLYP-D3(BJ)": 3.1, "CCSD(T)": 2.92}, {"member": "e⁻ + TaCl4 → TaCl3⁻ + Cl", "note": "The doublet of TaCl3⁻ lies too close to its quartet to be sure of its spin.", "ωB97M-V": 3.0, "PBE0-D3(BJ)": 2.99, "r²SCAN-D4": 3.15, "B2GP-PLYP-D3(BJ)": 3.15, "CCSD(T)": 2.96}], "agreement": {"margin": 0.05, "all methods": {"on_each_member's_sign": {"agree": 3, "disagree": 0}, "on_each_pair's_order": {"agree": 2, "disagree": 0, "too_close_to_tell": 1}}, "PBE0-D3(BJ) against ωB97M-V": {"on_each_member's_sign": {"agree": 3, "disagree": 0}, "on_each_pair's_order": {"agree": 3, "disagree": 0}, "mean_difference": 0.0833, "mean_absolute_difference_as_percent_of_the_mean_size": 2.9, "mean_absolute_difference_in_changes_between_members_as_percent_of_their_mean_size": 39.5}, "r²SCAN-D4 against ωB97M-V": {"on_each_member's_sign": {"agree": 3, "disagree": 0}, "on_each_pair's_order": {"agree": 3, "disagree": 0}, "mean_difference": 0.237, "mean_absolute_difference_as_percent_of_the_mean_size": 7.5, "mean_absolute_difference_in_changes_between_members_as_percent_of_their_mean_size": 36.8}, "B2GP-PLYP-D3(BJ) against ωB97M-V": {"on_each_member's_sign": {"agree": 3, "disagree": 0}, "on_each_pair's_order": {"agree": 2, "disagree": 0, "too_close_to_tell": 1}, "mean_difference": 0.07, "mean_absolute_difference_as_percent_of_the_mean_size": 2.2, "mean_absolute_difference_in_changes_between_members_as_percent_of_their_mean_size": 34.2}, "CCSD(T) against ωB97M-V": {"on_each_member's_sign": {"agree": 3, "disagree": 0}, "on_each_pair's_order": {"agree": 2, "disagree": 0, "too_close_to_tell": 1}, "mean_difference": -0.103, "mean_absolute_difference_as_percent_of_the_mean_size": 3.3, "mean_absolute_difference_in_changes_between_members_as_percent_of_their_mean_size": 26.3}}}]}